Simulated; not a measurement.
{"formula": "Ba3Ac2UAs6", "space_group": "C2/m", "property": "Bader charges", "method": {"name": "r²SCAN+rVV10, with Bader's analysis of the density", "program": "our DFT code", "known_error": "In our tests on over 100 crystals, our DFT code's and VASP's mean charges of an element differed by 0.01 e in the median, and by about 0.3 e at most, in perchlorates, where our DFT code's match a calculation with all the electrons."}, "notes": ["A Bader charge is not an oxidation state: in a salt it's usually smaller, and in an alloy it also counts how the atoms share the space.", "Our own script averages the atoms' charges, and gives any maximum of the density on a bond between two like atoms of a non-metal or metalloid to those atoms.", "The values leave out spin–orbit coupling.", "The remaining notes are on the crystal's structure and ground state.", "With spin–orbit coupling a gap in r²SCAN+rVV10 is usually too narrow, so it needn't be nearer the real one than the gap without."], "caution": "The crystal's structure or ground state is in some doubt; see the notes after the results.", "values": {"mean_charges_e": {"Ba": 1.32, "Ac": 1.82, "U": 1.77, "As": -1.56}, "mean_basin_volumes_Å3": {"Ba": 29.2, "Ac": 27.1, "U": 21.1, "As": 38.2}}, "structure": {"cell": {"a": 7.768, "b": 13.432, "c": 7.946, "beta": 109.08}, "sites": [["Ba", "2a", 0, 0, 0], ["Ba", "4g", 0, 0.329, 0], ["Ac", "4h", 0, 0.1659, 0.5], ["U", "2d", 0, 0.5, 0.5], ["As", "4i", 0.2746, 0, 0.7149], ["As", "8j", 0.2209, 0.3503, 0.7143]], "relaxed_in": "r²SCAN+rVV10", "starting_structure": "a calculated one from the Alexandria database"}, "ground_state": {"method": "r²SCAN+rVV10", "program": "our DFT code", "energy_above_hull_meV_per_atom": 49, "magnetic_order": "none"}, "notes_on_the_results": {"notes": ["The remaining notes are on the crystal's structure and ground state.", "At its size, the gap in r²SCAN+rVV10 is typically 20 to 40% too narrow, by our tests, and can be under half the real one."]}, "run_times": {"this_property": ["Our DFT code, r²SCAN+rVV10 single point with Bader charges (12 atoms, 96 k-points): 56 s on 16 vCPUs (Intel Xeon)."]}}